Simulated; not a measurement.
{"formula": "Sr3Ca2Ag4", "space_group": "C2/m", "property": "plasma frequency and Fermi velocity", "method": {"name": "r²SCAN", "program": "The DFT code and BoltzTraP2 26.3.1", "known_error": "In our tests on 28 metals, its plasma frequencies missed the measured ones by 13% in the median and were mostly too high, most of all in the magnets Fe and FeSn, at 1.7 and 2.6 times the measured."}, "notes": ["BoltzTraP2 interpolated the bands from 4285 irreducible k-points. The sums over the Fermi surface are at 300 K, without spin–orbit coupling. The plasma frequency is Drude's, unscreened. All electrons are taken to have one mean free path λ, which isn't calculated. Correlations that make electrons heavier are left out."], "structure": {"cell": {"a": 11.823, "b": 4.651, "c": 10.635, "beta": 96.18}, "sites": [["Sr", "2a", 0, 0, 0], ["Sr", "4i", 0.3731, 0, 0.6146], ["Ca", "4i", 0.3244, 0, 0.2166], ["Ag", "4i", 0.0821, 0, 0.6065], ["Ag", "4i", 0.2907, 0, 0.9308]], "relaxed_in": "r²SCAN", "starting_structure": "a calculated one from the Alexandria database"}, "values": {"plasma_frequency_eV": 3.35, "rms_fermi_velocity_1e5_m_per_s": 4.58, "resistivity_times_mean_free_path_1e-16_ohm_m2": 21.6, "lowest_plasma_frequency_eV": 2.69, "highest_plasma_frequency_eV": 3.86, "resistivity_times_mean_free_path_along_best_axis_1e-16_ohm_m2": 17.5, "resistivity_times_mean_free_path_along_worst_axis_1e-16_ohm_m2": 30.1}, "ground_state": {"method": "r²SCAN", "program": "dft", "energy_above_hull_meV_per_atom": 69, "magnetic_order": "none"}, "notes_on_the_results": {"notes": ["The plasma frequency is 3.86 eV along b, 3.39 at 8° from the normal to the ab plane and 2.69 at 8° from a, with a root mean square of 3.35. On their own k-mesh, these sums have 0.66 states per eV and atom at the Fermi level.", "The resistivity times λ is 17.5 × 10⁻¹⁶ Ω m² along b, 20.6 at 4° from the normal to the ab plane and 30.1 at 4° from a, with a harmonic mean of 21.6."]}, "run_times": {"this_property": ["r²SCAN single point with band energies, 13 runs (9 atoms, 180 k-points): from 8 s (bands at 85 k-points) to 52 s (bands at 1,072 k-points) on 16 vCPUs, summing to 5.7 min.", "BoltzTraP2, band interpolation and Boltzmann transport, 4 runs (9 atoms, 7 bands): from 4 s (85 irreducible k-points) to 11 s (1,573 irreducible k-points) on 4 vCPUs (AMD EPYC), summing to 25 s.", "BoltzTraP2, band interpolation and Boltzmann transport (9 atoms, 7 bands, 4,285 irreducible k-points): 39 s on 32 vCPUs (AMD EPYC).", "Together these used 1.9 vCPU-hours."]}}